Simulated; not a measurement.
{"conductor": "Mo (bcc)", "boundary": "Σ3 (112)[1-10] symmetric tilt boundary (the coherent twin)", "disorientation_deg": 60.0, "guest": "Al", "series": ["The resistance that guests add to the Σ3 (112)[1-10] symmetric tilt boundary of Mo (bcc)", "The resistance that Al adds to conductors' grain boundaries"], "method": "Landauer transmission at zero bias between two semi-infinite perfect crystals, from plane-wave PAW DFT in our DFT code, in r²SCAN, PBEsol and LAK (the meta-GGA of Lebeda, Aschebrock and Kümmel), all on one structure. The junction's potential comes from a slab of 39 atoms, with about 15 Å or more of each crystal, k-points that span 38 Å or more, a Gaussian smearing of 0.1 eV and no search for lower electronic states. Each crystal's potential comes from a bulk run of its own. The plane waves fade out smoothly around 450 eV in r²SCAN, 300 eV in PBEsol and 570 eV in LAK. The conductance per area, G, is averaged over the electrons' energies at 300 K, with the atoms at rest, and is summed over 2,148 inequivalent k-points in r²SCAN, which the program refined. With G₁ and G₂ the perfect crystals' ballistic conductances, the specific resistance is 1/G − (1/G₁ + 1/G₂)/2, a formula that takes the arriving electrons' directions to be randomised. 1 fΩ m² is 10⁻¹⁵ Ω m². Those sizes and methods are of the cell with 8.22 guests per nm². The clean boundary has the same cutoffs, in its own repeat.", "structure_found_by": "The clean boundary is flat, ordered and at 0 K. 3,682 trials on interatomic potentials, ranked by the learned potential PET-MAD, proposed its forms. r²SCAN relaxed the best in a periodic bicrystal, whose boundaries are about 13 Å apart, and this is the lowest that ended soundly, or the simplest that ties with it. It was then set between two perfect crystals at r²SCAN's lattice, which were held at the offset of that bicrystal's grains, and r²SCAN relaxed the 19 Å between them again, in a slab with about 7 Å or more of each. At 1.37 guests per nm², a learned potential proposed the guest's sites, r²SCAN relaxed 3 of them, and the lowest sound one was taken. Each denser cell starts from that site in a smaller repeat, with no new search, so it needn't be the lowest form at its coverage, and whether it would form wasn't calculated. Every cell was relaxed as a bicrystal with guests at one of its two boundaries, whose grains could part and slide, and then between perfect crystals as the clean one was. The guests are an ordered array, and not a random one. The dilute guest had no moment over 0.1 μB, so no cell has spin.", "tests": "On 15 ordered grain boundaries in 11 conductors, 25 Å of each crystal in the slab changed the resistance by at most 0.5%. Relaxing a region about 10 Å thicker around each of those boundaries changed its resistance by at most 2%. As a second code, SIESTA with TBtrans repeated 200 of our smaller ordered boundaries in PBEsol, on the same structures and by the same formula. Of those, 95 had a guest, and 183 were drawn at random. It gave no result on 2 more. Our DFT code's whole resistance differed from SIESTA's by a median 1.3%, and by at most 20%. In seven null tests, in which the guest was the host's own atom in a shaken supercell, the resistance came within 1.5% of the clean boundary's, and our margin for a real change is twice that. Without the refined run, what the guests add in the main method moved by a median 0.2% of the clean boundary's resistance, and by at most 3%, in 51 cells of 19 cases. A null test at copper's coherent twin was then 3.6% off, so without that run the margin is 7% at a boundary that reflects under a tenth.", "lab_check": "We found no usable measurement of what a known amount of an impurity adds to a boundary's resistance. On elemental metals' clean boundaries this method missed its lab check, as in earlier studies, since real polycrystals resisted up to several times as much.", "the_dilute_site": {"about": "In r²SCAN, PBEsol and RPBE, on r²SCAN's structures, scaled to each method's lattice, at a fixed length and at 0 K. A negative energy favours the boundary over the guest's lowest site in the bulk. In 20 tests, twice the area moved such an energy by about 0.04 eV on average (3 to 6% of the mean size), and by 0.2 eV at most. The lab check above isn't of these energies.", "sort": "in place of Mo", "distance_from_the_boundary's_plane_A": 1.38, "segregation_energy_eV": {"r²SCAN": -0.03, "PBEsol": 0.01, "RPBE": -0.02}}, "by_coverage": [{"guests_per_nm2": 1.37, "guests'_spacing_along_their_rows_and_between_those_A": [8.9, 8.2], "doubts": ["Some of these results are doubtful; see the notes after them."], "results": {"r²SCAN": {"specific_resistance_fOhm_m2": 0.747, "conductance_per_fOhm_m2": 0.6327, "perfect_crystal's_ballistic_conductance_per_fOhm_m2": 1.2, "percent_of_channels_reflected": 47.2, "program's_estimate_of_the_k_sum's_error_in_the_conductance_percent": 0.8}, "PBEsol": {"specific_resistance_fOhm_m2": 0.723, "conductance_per_fOhm_m2": 0.6539, "perfect_crystal's_ballistic_conductance_per_fOhm_m2": 1.24, "percent_of_channels_reflected": 47.3, "program's_estimate_of_the_k_sum's_error_in_the_conductance_percent": 0.8}, "LAK": {"specific_resistance_fOhm_m2": 0.779, "conductance_per_fOhm_m2": 0.6075, "perfect_crystal's_ballistic_conductance_per_fOhm_m2": 1.15, "percent_of_channels_reflected": 47.3, "program's_estimate_of_the_k_sum's_error_in_the_conductance_percent": 0.8}}, "clean_boundary's_specific_resistance_fOhm_m2": {"r²SCAN": 0.66, "PBEsol": 0.648, "LAK": 0.676}, "added_resistance_fOhm_m2": {"r²SCAN": 0.086, "PBEsol": 0.075, "LAK": 0.103}, "added_as_percent_of_the_clean": {"r²SCAN": 13, "PBEsol": 12, "LAK": 15}, "agreement": "All 3 methods with a value have it raise the resistance, by 12% to 15%.", "in_r²SCAN": {"guest's_neighbours_within_1.25_times_its_shortest_bonds_A": {"Mo": [2.7, 2.72, 2.72, 2.72, 2.75, 2.78, 2.83, 2.83, 3.04, 3.08, 3.08, 3.11, 3.11]}, "widening_over_the_clean_boundary_A": -0.01, "grains'_slide_from_the_start_A": 0.1, "largest_change_in_a_distance_under_3.5_A_from_the_start_A": 0.04, "guest's_Bader_charge_e": 1.0}, "notes_on_the_results": {"doubts": ["In r²SCAN and PBEsol and LAK this cell or the clean one lacks the second, refined self-consistent run, so their difference is less sure.", "In the transmission's longer slab r²SCAN leaves a force of 0.12 eV/Å on a relaxed atom."]}}, {"guests_per_nm2": 2.74, "guests'_spacing_along_their_rows_and_between_those_A": [5.2, 7.0], "doubts": ["Some of these results are doubtful; see the notes after them."], "results": {"r²SCAN": {"specific_resistance_fOhm_m2": 0.878, "conductance_per_fOhm_m2": 0.5841, "perfect_crystal's_ballistic_conductance_per_fOhm_m2": 1.2, "percent_of_channels_reflected": 51.3, "program's_estimate_of_the_k_sum's_error_in_the_conductance_percent": 0.7}, "PBEsol": {"specific_resistance_fOhm_m2": 0.846, "conductance_per_fOhm_m2": 0.6047, "perfect_crystal's_ballistic_conductance_per_fOhm_m2": 1.24, "percent_of_channels_reflected": 51.2, "program's_estimate_of_the_k_sum's_error_in_the_conductance_percent": 0.8}, "LAK": {"specific_resistance_fOhm_m2": 0.922, "conductance_per_fOhm_m2": 0.5588, "perfect_crystal's_ballistic_conductance_per_fOhm_m2": 1.15, "percent_of_channels_reflected": 51.5, "program's_estimate_of_the_k_sum's_error_in_the_conductance_percent": 0.7}}, "clean_boundary's_specific_resistance_fOhm_m2": {"r²SCAN": 0.66, "PBEsol": 0.648, "LAK": 0.676}, "added_resistance_fOhm_m2": {"r²SCAN": 0.218, "PBEsol": 0.198, "LAK": 0.246}, "added_as_percent_of_the_clean": {"r²SCAN": 33, "PBEsol": 31, "LAK": 36}, "agreement": "All 3 methods with a value have it raise the resistance, by 31% to 36%.", "in_r²SCAN": {"guest's_neighbours_within_1.25_times_its_shortest_bonds_A": {"Mo": [2.7, 2.72, 2.73, 2.73, 2.75, 2.78, 2.85, 2.87, 3.03, 3.04, 3.04, 3.12, 3.13]}, "widening_over_the_clean_boundary_A": -0.03, "grains'_slide_from_the_start_A": 0.21, "largest_change_in_a_distance_under_3.5_A_from_the_start_A": 0.15, "guest's_Bader_charge_e": 1.01}, "notes_on_the_results": {"doubts": ["In r²SCAN and PBEsol and LAK this cell or the clean one lacks the second, refined self-consistent run, so their difference is less sure.", "In the transmission's longer slab r²SCAN leaves a force of 0.13 eV/Å on a relaxed atom."]}}, {"guests_per_nm2": 8.22, "guests'_spacing_along_their_rows_and_between_those_A": [2.7, 4.5], "doubts": ["Some of these results are doubtful; see the notes after them."], "results": {"r²SCAN": {"specific_resistance_fOhm_m2": 1.1, "conductance_per_fOhm_m2": 0.5161, "perfect_crystal's_ballistic_conductance_per_fOhm_m2": 1.2, "percent_of_channels_reflected": 57.0, "program's_estimate_of_the_k_sum's_error_in_the_conductance_percent": 0.7}, "PBEsol": {"specific_resistance_fOhm_m2": 1.06, "conductance_per_fOhm_m2": 0.5366, "perfect_crystal's_ballistic_conductance_per_fOhm_m2": 1.24, "percent_of_channels_reflected": 56.7, "program's_estimate_of_the_k_sum's_error_in_the_conductance_percent": 0.8}, "LAK": {"specific_resistance_fOhm_m2": 1.18, "conductance_per_fOhm_m2": 0.4882, "perfect_crystal's_ballistic_conductance_per_fOhm_m2": 1.15, "percent_of_channels_reflected": 57.7, "program's_estimate_of_the_k_sum's_error_in_the_conductance_percent": 0.7}}, "clean_boundary's_specific_resistance_fOhm_m2": {"r²SCAN": 0.66, "PBEsol": 0.648, "LAK": 0.676}, "added_resistance_fOhm_m2": {"r²SCAN": 0.443, "PBEsol": 0.409, "LAK": 0.505}, "added_as_percent_of_the_clean": {"r²SCAN": 67, "PBEsol": 63, "LAK": 75}, "agreement": "All 3 methods with a value have it raise the resistance, by 63% to 75%.", "in_r²SCAN": {"guest's_neighbours_within_1.25_times_its_shortest_bonds_A": {"Mo": [2.67, 2.7, 2.7, 2.75, 2.86, 2.86, 2.98, 2.98, 3.05, 3.18, 3.18], "Al": [2.73, 2.73]}, "widening_over_the_clean_boundary_A": -0.07, "grains'_slide_from_the_start_A": 0.27, "largest_change_in_a_distance_under_3.5_A_from_the_start_A": 0.15, "guest's_Bader_charge_e": 0.98}, "notes_on_the_results": {"doubts": ["In r²SCAN and PBEsol and LAK this cell or the clean one lacks the second, refined self-consistent run, so their difference is less sure.", "In the transmission's longer slab r²SCAN leaves a force of 0.12 eV/Å on a relaxed atom."]}}], "the_boundary": {"about": "In r²SCAN, for the clean boundary in the periodic bicrystal. A bond joins atoms within 3.8 Å. An atom is disturbed if its neighbours lie, as a root mean square, over a tenth of the shortest bond from their places in either grain.", "lattice_constants_A": [3.151, 3.151, 3.151], "energy_J_m2": 0.627, "excess_volume_A3_per_A2": 0.07, "repeat's_area_A2": 12.2, "the_boundary's_plane_is": "a mirror", "disturbed_atoms_per_nm2": 24.7, "net_bonds_missing_per_nm2": 8.2, "shortest_distances_A": {"bicrystal": {"Mo–Mo": 2.69}, "bulk": {"Mo–Mo": 2.73}}}, "structure_at_8.22_guests_per_nm2": {"guest's_place_among_the_atoms_between_counted_from_0": 6, "repeat_in_the_plane_A": [[4.4559, 0.0, 0.0], [0.0, 2.7287, 0.0]], "lower_crystal": {"fills_the_heights_below_A": 3.256, "vectors_A": [[0.0, 2.7287, 0.0], [-4.4559, 0.0, 0.0], [2.2279, -0.9096, 1.2863]], "atoms_A": [["Mo", -0.004, 1.304, 6.471]]}, "atoms_between_A": [["Mo", -0.004, 0.404, 3.905], ["Mo", 2.224, 2.229, 5.191], ["Mo", -0.004, 1.301, 6.485], ["Mo", 2.224, 0.398, 7.73], ["Mo", -0.004, 2.189, 9.041], ["Mo", 2.224, 1.355, 10.308], ["Al", -0.004, 0.507, 11.582], ["Mo", 2.224, 2.001, 12.875], ["Mo", -0.004, 0.126, 14.227], ["Mo", 2.224, 1.048, 15.505], ["Mo", -0.004, 1.95, 16.762], ["Mo", 2.224, 0.139, 18.059], ["Mo", -0.004, 1.033, 19.345], ["Mo", 2.224, 1.947, 20.638], ["Mo", -0.004, 0.137, 21.916]], "upper_crystal": {"fills_the_heights_above_A": 22.557, "vectors_A": [[0.0, -2.7287, 0.0], [4.4559, 0.0, 0.0], [-2.2279, 0.9096, 1.2863]], "atoms_A": [["Mo", -0.004, 1.04, 19.341]]}}, "notes_on_the_results": {"doubts": ["In r²SCAN the guest hardly binds to this boundary, if at all, so it wouldn't gather there. Its site lies 1.4 Å from the plane."]}, "run_times": ["r²SCAN relaxation between two leads, in our DFT code, 2 runs (25 atoms): 26 to 58 s each on 16 vCPUs (AMD EPYC).", "r²SCAN relaxation of a bicrystal and its third vector, in our DFT code (120 atoms): 104 s on 32 vCPUs (AMD EPYC).", "r²SCAN relaxation of a bicrystal and its third vector, in our DFT code (120 atoms): 13 s on one H200.", "r²SCAN relaxation between two leads, in our DFT code (150 atoms): 19 s on one H100.", "r²SCAN transmission in our DFT code, 2 runs (117 to 234 atoms): 135 to 371 s each on one H100.", "PBEsol transmission in our DFT code, 2 runs (117 to 234 atoms): 121 to 318 s each on one H100.", "LAK transmission in our DFT code, 2 runs (117 to 234 atoms): 166 to 519 s each on one H100.", "r²SCAN transmission in our DFT code, 2 runs (39 atoms): 215 to 547 s each on 16 vCPUs (AMD EPYC).", "PBEsol transmission in our DFT code, 2 runs (39 atoms): 311 to 411 s each on 16 vCPUs (AMD EPYC).", "LAK transmission in our DFT code, 2 runs (39 atoms): 343 to 3,046 s each on 16 vCPUs (AMD EPYC, Intel Xeon).", "r²SCAN relaxation of a bicrystal and its third vector, in our DFT code, 4 runs (20 to 60 atoms): 15 to 131 s each on 16 vCPUs (AMD EPYC).", "r²SCAN relaxation between two leads, in our DFT code (75 atoms): 63 s on 32 vCPUs (AMD EPYC)."]}